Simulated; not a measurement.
{"formula": "Bi2NiGaO6", "space_group": "R3", "property": "magnetic ground state among collinear orders", "method": {"name": "r²SCAN", "program": "dft", "known_error": "On insulators without a U in our tests, it told rightly whether a magnet has a net moment or is an antiferromagnet in 124 of 135, missed measured ordered moments by 0.4 μB on average, and gave an order to 9 of 22 that really have none. Its competing phases and elements may have used any of our builds. Put on one zero, their energies agreed within 0.13 meV per atom in nine of ten, but about one magnetic run in fifty ended in another state."}, "notes": ["The moments are spins alone, and a site's is that within a sphere whose radius is about 0.4 of its atom's shortest bond.", "A label such as Bi1 counts that element's sites, in the structure's order.", "The values with spin–orbit coupling rest on a further run, with no atom moved and the spins started along c. All the others leave it out."], "caution": "Some of these results are doubtful; see the notes after them.", "values": {"magnetic_order": "antiferromagnetic", "kind_of_order_is_decided_in_this_method": false, "net_moment_μB_per_formula_unit": 0.0, "site_moments_μB": {"Bi1": [0.06, -0.06], "Ni": [1.66, -1.66], "O1": [0.21, -0.21, 0.1, -0.1], "O2": [0.08, -0.08]}, "with_spin_orbit": {"sizes_of_spin_moments_μB": {"Ni": 1.65, "O": {"from": 0.08, "to": 0.21}}}, "without_it_on_the_same_k_points": {"sizes_of_spin_moments_μB": {"Ni": 1.66, "O": {"from": 0.08, "to": 0.21}}}, "list_of_orders": [{"order": "the ground state's order (spins opposed in 2/3 of the Ni–Ni pairs at 5.51 Å and 1/3 at 5.60 Å)", "energy_meV_per_magnetic_atom": -23}, {"order": "spins opposed in 2/3 of the Ni–Ni pairs at 5.51 Å and 2/3 at 5.60 Å", "energy_meV_per_magnetic_atom": -5.3}, {"order": "spins opposed in none of the Ni–Ni pairs at 5.51 Å and all at 5.60 Å", "energy_meV_per_magnetic_atom": -4.7}, {"order": "parallel spins", "energy_meV_per_magnetic_atom": 0}]}, "structure": {"cell": {"a": 5.503, "c": 13.821}, "sites": [["Bi", "3a", 0, 0, 0], ["Bi", "3a", 0, 0, 0.4949], ["Ni", "3a", 0, 0, 0.2182], ["Ga", "3a", 0, 0, 0.7198], ["O", "9b", 0.0888, 0.7317, 0.2872], ["O", "9b", 0.1003, 0.3481, 0.7852]], "relaxed_in": "r²SCAN", "starting_structure": "a calculated one from the Alexandria database"}, "ground_state": {"method": "r²SCAN", "program": "dft", "energy_above_hull_meV_per_atom": 93}, "notes_on_the_results": {"notes": ["By their coarse meshes of k-points, the list's energies can be several meV off.", "The magnetic order is undecided, since the states that were compared may fill their orbitals differently. The values are for the one that ends lowest. Spins are opposed in 2/3 of the Ni–Ni pairs at 5.50 Å and in 1/3 at 5.60 Å. The spins form alternating (101) layers, 4.5 Å apart.", "This is the lowest state found from seven collinear starts. The list's distances and energies, per Ni, are from rougher runs with fewer k-points, on the structure relaxed from parallel spins. With the two compared states relaxed and with the full k-points, this state lies 29 meV per Ni below parallel spins. The list leaves out the state without moments, which lies at +677.", "This order drops a symmetry axis through the Ni ions, whose partly filled d level can then take a filling of its orbitals that parallel spins may have missed. So its difference from parallel spins may not be a coupling of the spins, and the order is in doubt.", "In its magnetic order, a distortion shifts atoms by up to 0.01 Å, which is averaged out in the structure that is given.", "Without a U, the gap in r²SCAN of a compound with moments on an open d shell can be several times too narrow."]}}